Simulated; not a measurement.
{"formula": "Mg3ZnO4", "space_group": "P4/mmm", "property": "point defect", "of": {"defect": "Gd on Zn's site"}, "method": {"name": "HSE06 supercell at one k-point, with the atoms held where r²SCAN left them after a search in PBEsol, and corrected for its size, with the 4f electrons of Gd held in the core, as many as Gd³⁺ has", "program": "VASP 6.6.1, with our DFT code for the band gap and the permittivities, and pydefect 0.10.1 for the correction", "known_error": "This sort of defect wasn't checked systematically, but donors' levels deeper than 0.1 eV were 0.3 eV from measured ones on average, and anion vacancies' 0.5 eV; any level at which the 4f shell of Gd gains or loses an electron is missing, and so is any charge that needs one."}, "notes": ["Charges from +1 to −1 were calculated, in a supercell of 96 atoms whose images lie 10.3 Å apart. There, at one mean-value k-point, away from Γ, VASP relaxed eleven defect structures with PBEsol, and then, with r²SCAN, the best at each charge that the defect held. A relaxation stops, often at its first step in the second functional, once it is predicted to gain under 4 meV more in the first or 8 meV in the second, and that gain is counted. One that runs out of steps may have up to 50 meV left. The size correction (after Kumagai and Oba) uses a static permittivity of 11.9 to 12.4 by axis.", "Only the nearest neighbours are listed, so longer bonds may be left out.", "The remaining notes are on the crystal's structure and ground state.", "The gap in r²SCAN is typically 20 to 30% too narrow, by our tests."], "caution": "Some of these results are doubtful; see the notes after them.", "values": {"host_band_gap_eV": 4.52, "stable_charges": [1, 0], "transition_levels": [{"charges": "+1/0", "above_valence_band_eV": 4.49, "below_conduction_band_eV": 0.03, "kind": "shallow donor"}]}, "structure": {"cell": {"a": 2.987, "c": 8.439}, "sites": [["Mg", "1a", 0, 0, 0], ["Mg", "2h", 0.5, 0.5, 0.2505], ["Zn", "1b", 0, 0, 0.5], ["O", "1c", 0.5, 0.5, 0], ["O", "1d", 0.5, 0.5, 0.5], ["O", "2g", 0, 0, 0.2476]], "relaxed_in": "r²SCAN", "starting_structure": "a calculated one from the Alexandria database"}, "ground_state": {"method": "r²SCAN", "program": "our DFT code", "energy_above_hull_meV_per_atom": 24, "magnetic_order": "none"}, "notes_on_the_results": {"notes": ["VASP then ran HSE06 on two of the defect's structures and on the perfect cell, with the atoms held. Those are the states that were stable in r²SCAN or might become so, and the hybrid hasn't tested any other charge. The valence-band top is the perfect cell's highest level, moved by r²SCAN's step from its k-point to the true top, and the gap of 4.5 eV is HSE06's by our DFT code.", "As the Fermi level rises through the gap, the defect's charge goes from +1 to 0. (+1/0) is shallow: no deeper state of its electron was found, and a hydrogen-like model with a calculated band mass of 0.35 free-electron masses binds it by roughly 0.032 eV. No negative state was found to be stable in the gap.", "Counting from the valence-band top, the study from r²SCAN's energies, in the same gap, has (+1/0) shallow, about 0.032 eV from the conduction-band bottom by a hydrogen-like model.", "At a charge of +1, it has 6 O at 2.21 Å, where Zn had 6 O at 2.12 Å.", "In HSE06 some of the charge is in a band at a charge of 0, so that state is left out.", "The 4f electrons of Gd are held in the core, so any band edge, level or trapping that they would bring is left out. At a charge of −1 the extra electrons spread widely from each of the search's usual starting structures that settled in PBEsol, whose conduction band lies too low. So four distorted starting structures were relaxed again at a k-point where that band lies 0.56 eV higher. The lowest structure that kept those electrons localised was relaxed in r²SCAN at the usual k-point, and kept them there too.", "These further numbers aren't settled. A state at a charge of 0 isn't counted, since some of the charge is in a band. If it is counted, then by HSE06's own states, at +1 and 0, (+1/0) lies 0.46 eV inside the conduction band. The energy of so spread an electron depends on the cell. At its one k-point, the perfect crystal's lowest empty level lies 0.71 eV above the conduction-band bottom, and the electron gains up to 0.14 eV by exchange with itself.", "A shallow level's depth isn't the hybrid's own, since the model takes its mass and permittivity from the study in r²SCAN. HSE06 often makes so wide a gap too narrow, by a few tenths of an eV or, in the widest, by over 2 eV, so levels may lie further from one edge or both than is given, and one just inside the true gap may be missed.", "Another form of this crystal is 2 meV per atom lower, so this one may be unstable to a distortion that this supercell can't hold."]}, "run_times": {"this_property": ["Our DFT code, r²SCAN single point (8 atoms, 128 k-points): 5 s on 4 vCPUs (AMD EPYC).", "Our DFT code, HSE06 single point with band energies (8 atoms, 147 k-points, bands at 3 k-points): 23 s on 16 vCPUs (AMD EPYC).", "Our DFT code, r²SCAN single point with band energies (8 atoms, 288 k-points, bands at 4 k-points): 7 s on 4 vCPUs (AMD EPYC).", "Our DFT code, r²SCAN DFPT Γ-point phonons, permittivity and Born charges with their ground state (8 atoms, 128 k-points, further k-points of its own for the field's response): 21 s on 4 vCPUs (AMD EPYC).", "pydefect, finite-size charge corrections, 16 runs: 2 to 3 s each on 4 vCPUs, summing to 41 s.", "Its runs, timed or not, include those on the perfect crystal, and the semilocal search for the defect's structures."]}}